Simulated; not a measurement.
{"formula": "RbTl2TiI6", "space_group": "P1", "property": "Bader charges", "method": {"name": "r²SCAN+U+rVV10 (U = 1.4 eV on Ti), with Bader's analysis of the density", "program": "our DFT code", "known_error": "In our tests on over 100 crystals, our DFT code's and VASP's mean charges of an element differed by 0.01 e in the median, and by about 0.3 e at most, in perchlorates, where our DFT code's match a calculation with all the electrons."}, "notes": ["A Bader charge is not an oxidation state: in a salt it's usually smaller, and in an alloy it also counts how the atoms share the space.", "Our own script averages the atoms' charges, and gives any maximum of the density on a bond between two like atoms of a non-metal or metalloid to those atoms.", "The values leave out spin–orbit coupling.", "The remaining notes are on the crystal's structure and ground state.", "In our tests on five chlorides and bromides, the gap in r²SCAN with a U was up to 1.5 eV too narrow.", "r²SCAN+U+rVV10 can choose the wrong magnetic order, or give one to a crystal that really has none.", "A U can give moments to a compound with one d electron that really has none, as it does the metal SrVO₃, and VO₂, whose ions really pair.", "With a U, an order of the d orbitals can distort a crystal far more than it really does."], "caution": "The crystal's structure or ground state is in some doubt; see the notes after the results.", "values": {"mean_charges_e": {"Rb": 0.82, "Tl": 0.62, "Ti": 1.67, "I": -0.62}, "mean_basin_volumes_Å3": {"Rb": 29.0, "Tl": 35.3, "Ti": 11.8, "I": 51.8}}, "structure": {"cell": {"a": 8.455, "b": 8.48, "c": 8.514, "alpha": 60.34, "beta": 60.54, "gamma": 60.29}, "sites": [["Rb", "1a", 0, 0, 0], ["Tl", "1a", 0.28, 0.2807, 0.2781], ["Tl", "1a", 0.8006, 0.7991, 0.8039], ["Ti", "1a", 0.4878, 0.4903, 0.4901], ["I", "1a", 0.14, 0.6777, 0.4041], ["I", "1a", 0.2752, 0.6009, 0.8239], ["I", "1a", 0.4004, 0.1438, 0.6775], ["I", "1a", 0.6018, 0.8198, 0.2806], ["I", "1a", 0.6775, 0.4008, 0.1439], ["I", "1a", 0.8218, 0.277, 0.6014]], "relaxed_in": "r²SCAN+U+rVV10 (U = 1.4 eV on Ti)", "starting_structure": "a calculated one from the Alexandria database"}, "ground_state": {"method": "r²SCAN+U+rVV10", "program": "our DFT code", "energy_above_hull_meV_per_atom": 59, "magnetic_order": "ferromagnetic", "kind_of_order_is_decided_in_this_method": false}, "notes_on_the_results": {"notes": ["The basins leave out 3% of the cell, where the density is under 0.001 electrons per bohr³.", "The remaining notes are on the crystal's structure and ground state.", "The crystal's structure is within 0.1 Å of space group R3.", "The crystal's relaxation began in space group R3 with 10 atoms in the primitive cell, and didn't keep that symmetry.", "The magnetic order is undecided, since the lowest states are too close to rank with confidence. The spins lie 8.5 Å or more apart and hardly couple, so they would be paramagnetic at all but the lowest temperatures.", "The gap depends on the order: in r²SCAN+U+rVV10 and on the same k-points, another state, with opposed spins and no net moment, has a gap that is 0.13 eV wider."]}, "run_times": {"this_property": ["Our DFT code, r²SCAN+U+rVV10 single point with Bader charges (10 atoms, 120 k-points, spin-polarised): 2.4 min on 16 vCPUs (Intel Xeon)."]}}